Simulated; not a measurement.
{"formula": "FrAmTe2", "space_group": "R-3m", "property": "magnetic ground state among collinear orders", "method": {"name": "r²SCAN+rVV10", "program": "dft", "known_error": "On compounds of Ce, Yb and the actinides in our tests, it told rightly whether a magnet has a net moment or is an antiferromagnet in 29 of 41, and gave moments to 30 of 43 that have no magnetic order."}, "notes": ["The moments are spins alone, and a site's is that within a sphere whose radius is about 0.4 of its atom's shortest bond.", "The values with spin–orbit coupling rest on a further run, with no atom moved and the spins started along c. All the others leave it out.", "The polarisation is averaged over about 0.1 eV.", "Nearly all the compounds of Am and Fr from which the hull is built are copies of like elements' compounds, so a missing competing phase is likelier than usual.", "A partly filled 5f shell has several states in r²SCAN, and a calculation can end in one that is up to 0.1 eV per atom above the lowest, with another gap and another ranking of the magnetic orders. In our tests, r²SCAN's volumes for metals with moments on americium ran from 4 to 15% too large. In our tests against measurement, r²SCAN bound trivalent americium too weakly, by about 0.8 eV for each Am atom, and tetravalent by 0.4. So it can make americium divalent where it really isn't.", "The moments on americium are the spins alone, without the orbital moment. In trivalent americium, the usual kind, the orbital moment cancels the spin, so americium may really have no moment.", "r²SCAN+rVV10 can give a metal moments that are too large, or that the real one lacks, and can choose the wrong order."], "caution": "Some of these results are doubtful; see the notes after them.", "values": {"magnetic_order": "ferromagnetic", "kind_of_order_is_decided_in_this_method": false, "net_moment_μB_per_formula_unit": 6.0, "magnetisation_T": 0.42, "site_moments_μB": {"Am": 6.23, "Te": -0.18}, "spin_polarisation_at_fermi_level_percent": 100, "whole_band_gap_of_the_insulating_spin_eV": 2.39, "with_spin_orbit": {"sizes_of_spin_moments_μB": {"Am": 6.01, "Te": 0.14}, "net_spin_moment_μB_per_formula_unit": 5.9}, "without_it_on_the_same_k_points": {"sizes_of_spin_moments_μB": {"Am": 6.23, "Te": 0.17}, "net_spin_moment_μB_per_formula_unit": 6.0}, "list_of_orders": [{"order": "parallel spins", "energy_meV_per_magnetic_atom": 0}, {"order": "spins opposed in none of the Am–Am pairs at 4.64 Å and all at 9.36 Å", "energy_meV_per_magnetic_atom": 0.5}, {"order": "spins opposed in 1/3 of the Am–Am pairs at 4.64 Å and 1/6 at 9.36 Å", "energy_meV_per_magnetic_atom": 41}, {"order": "spins opposed in 2/3 of the Am–Am pairs at 4.64 Å and 1/3 at 9.36 Å", "energy_meV_per_magnetic_atom": 78}]}, "structure": {"cell": {"a": 4.652, "c": 26.778}, "sites": [["Fr", "3a", 0, 0, 0], ["Am", "3b", 0, 0, 0.5], ["Te", "6c", 0, 0, 0.2289]], "relaxed_in": "r²SCAN+rVV10", "starting_structure": "a guess, made by putting other elements into another crystal's structure, with its cell estimated from like compounds, by learned potentials and a fit to DFT's volumes"}, "ground_state": {"method": "r²SCAN+rVV10", "program": "dft", "energy_above_hull_meV_per_atom": 14}, "notes_on_the_results": {"notes": ["By their coarse meshes of k-points, the list's energies can be several meV off.", "The magnetic order is undecided, since the lowest states are too close to rank with confidence. One of them has opposed spins and no net moment, and the values are for another.", "This is the lowest state found from nine collinear starts. The list's distances and energies, per Am, are from rougher runs with fewer k-points, on the structure relaxed from parallel spins. With the two compared states relaxed and with the full k-points, the best other state lies 0.5 meV per Am higher. The list leaves out further states, from +78 up.", "It is a half-metal, with its gap in the minority spin. DFT can miss strong correlation in the 5f bands of americium, so the real states at the Fermi level may be quite different."]}}